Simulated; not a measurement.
{"formula": "SrCaRh", "space_group": "Pmma", "property": "Bader charges", "method": {"name": "r²SCAN, with Bader's analysis of the density", "program": "our DFT code", "known_error": "In our tests on over 100 crystals, our DFT code's and VASP's mean charges of an element differed by 0.01 e in the median, and by about 0.3 e at most, in perchlorates, where our DFT code's match a calculation with all the electrons."}, "notes": ["Sites are numbered by element in the order of the structure's list, and are given only where an element's atoms differ by 0.05 e or more.", "A Bader charge is not an oxidation state: in a salt it's usually smaller, and in an alloy it also counts how the atoms share the space.", "Our own script averages the atoms' charges, and gives any maximum of the density on a bond between two like atoms of a non-metal or metalloid to those atoms.", "Electrons between the atoms, as in an electride, count as an atom's unless the density has a maximum there."], "values": {"mean_charges_e": {"Sr": 1.17, "Ca": 1.0, "Rh": -2.18}, "charges_of_unlike_sites_e": {"Ca1": 1.18, "Ca2": 0.92, "Rh1": -2.71, "Rh2": -1.91}, "mean_basin_volumes_Å3": {"Sr": 22.2, "Ca": 21.0, "Rh": 42.5}}, "structure": {"cell": {"a": 14.14, "b": 4.438, "c": 8.197}, "sites": [["Sr", "2e", 0.25, 0, 0.1378], ["Sr", "4i", 0.0438, 0, 0.7986], ["Ca", "2f", 0.25, 0.5, 0.799], ["Ca", "4j", 0.1302, 0.5, 0.4196], ["Rh", "2e", 0.25, 0, 0.5532], ["Rh", "4j", 0.0904, 0.5, 0.0527]], "relaxed_in": "r²SCAN", "starting_structure": "a calculated one from the Alexandria database"}, "ground_state": {"method": "r²SCAN", "program": "our DFT code", "energy_above_hull_meV_per_atom": 48, "magnetic_order": "none"}, "run_times": {"this_property": ["Our DFT code, r²SCAN single point with Bader charges (18 atoms, 180 k-points): 23 s on 16 vCPUs (AMD EPYC)."]}}